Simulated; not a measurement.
{"formula": "Pd6Pt2Bi", "space_group": "C2/m", "property": "Bader charges", "method": {"name": "r²SCAN, with Bader's analysis of the density", "program": "our DFT code", "known_error": "In our tests on over 100 crystals, our DFT code's and VASP's mean charges of an element differed by 0.01 e in the median, and by about 0.3 e at most, in perchlorates, where our DFT code's match a calculation with all the electrons."}, "notes": ["Sites are numbered by element in the order of the structure's list, and are given only where an element's atoms differ by 0.05 e or more.", "A Bader charge is not an oxidation state: in a salt it's usually smaller, and in an alloy it also counts how the atoms share the space.", "Our own script averages the atoms' charges, and gives any maximum of the density on a bond between two like atoms of a non-metal or metalloid to those atoms.", "Electrons between the atoms, as in an electride, count as an atom's unless the density has a maximum there.", "The values leave out spin–orbit coupling."], "values": {"mean_charges_e": {"Pd": -0.04, "Pt": -0.31, "Bi": 0.86}, "charges_of_unlike_sites_e": {"Pd1": -0.01, "Pd2": -0.02, "Pd3": -0.09}, "mean_basin_volumes_Å3": {"Pd": 15.3, "Pt": 17.5, "Bi": 17.1}}, "structure": {"cell": {"a": 11.67, "b": 4.068, "c": 6.355, "beta": 107.9}, "sites": [["Pd", "4i", 0.1122, 0, 0.6644], ["Pd", "4i", 0.2238, 0, 0.3359], ["Pd", "4i", 0.3321, 0, 0.0009], ["Pt", "4i", 0.4424, 0, 0.6548], ["Bi", "2a", 0, 0, 0]], "relaxed_in": "r²SCAN", "starting_structure": "a calculated one from the Alexandria database"}, "ground_state": {"method": "r²SCAN", "program": "our DFT code", "energy_above_hull_meV_per_atom": 45, "magnetic_order": "none"}, "run_times": {"this_property": ["Our DFT code, r²SCAN single point with Bader charges (9 atoms, 672 k-points): 22 s on 16 vCPUs (AMD EPYC)."]}}